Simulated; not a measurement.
{"formula": "NaCeP4O12", "space_group": "P2_1/c", "property": "Bader charges", "method": {"name": "r²SCAN+U (U = 1 eV on Ce), with Bader's analysis of the density", "program": "our DFT code", "known_error": "In our tests on over 100 crystals, our DFT code's and VASP's mean charges of an element differed by 0.01 e in the median, and by about 0.3 e at most, in perchlorates, where our DFT code's match a calculation with all the electrons."}, "notes": ["Sites are numbered by element in the order of the structure's list, and are given only where an element's atoms differ by 0.05 e or more.", "A Bader charge is not an oxidation state: in a salt it's usually smaller, and in an alloy it also counts how the atoms share the space.", "Our own script averages the atoms' charges, and gives any maximum of the density on a bond between two like atoms of a non-metal or metalloid to those atoms.", "The remaining notes are on the crystal's structure and ground state.", "In our tests on UO₂, CeO₂ and CeF₃, the gap in r²SCAN+U was about 1 to 3 eV too narrow (against the measured gaps in Chen and Kaltsoyannis, J. Phys. Chem. C 126, 11426, 2022; Lukens et al., Chemical Science, 2023; and Itoh et al., Journal of Luminescence, 2009).", "r²SCAN+U can choose the wrong magnetic order, or give one to a crystal that really has none."], "caution": "The crystal's structure or ground state is in some doubt; see the notes after the results.", "structure": {"cell": {"a": 7.246, "b": 13.168, "c": 12.318, "beta": 125.43}, "sites": [["Na", "4e", 0.0626, 0.2213, 0.0651], ["Ce", "4e", 0.4599, 0.2165, 0.9753], ["P", "4e", 0.0048, 0.5996, 0.2581], ["P", "4e", 0.1203, 0.6148, 0.7354], ["P", "4e", 0.3369, 0.6277, 0.1941], ["P", "4e", 0.422, 0.089, 0.6958], ["O", "4e", 0.0771, 0.5142, 0.7883], ["O", "4e", 0.083, 0.1452, 0.898], ["O", "4e", 0.0949, 0.6226, 0.1697], ["O", "4e", 0.1871, 0.6061, 0.4041], ["O", "4e", 0.1995, 0.1645, 0.2919], ["O", "4e", 0.2156, 0.6895, 0.8458], ["O", "4e", 0.3079, 0.5798, 0.7136], ["O", "4e", 0.3153, 0.7103, 0.1045], ["O", "4e", 0.3381, 0.161, 0.583], ["O", "4e", 0.3453, 0.5224, 0.1321], ["O", "4e", 0.3531, 0.1077, 0.7871], ["O", "4e", 0.4794, 0.132, 0.1607]], "relaxed_in": "r²SCAN+U (U = 1 eV on Ce)", "starting_structure": "a calculated one from the Materials Project"}, "values": {"mean_charges_e": {"Na": 0.91, "Ce": 2.37, "P": 3.88, "O": -1.57}, "charges_of_unlike_sites_e": {"O1": -1.61, "O2": -1.55, "O3": -1.61, "O4": -1.54, "O5": -1.55, "O6": -1.55, "O7": -1.61, "O8": -1.55, "O9": -1.55, "O10": -1.6, "O11": -1.54, "O12": -1.54}, "mean_basin_volumes_Å3": {"Na": 9.1, "Ce": 17.4, "P": 2.8, "O": 16.3}}, "ground_state": {"method": "r²SCAN+U", "program": "our DFT code", "energy_above_hull_meV_per_atom": 0, "magnetic_order": "ferromagnetic", "kind_of_order_is_decided_in_this_method": false}, "notes_on_the_results": {"notes": ["The basins leave out 3% of the cell, where the density is under 0.001 electrons per bohr³.", "The remaining notes are on the crystal's structure and ground state.", "The magnetic order is undecided, since the lowest states are too close to rank with confidence."]}, "run_times": {"this_property": ["Our DFT code, r²SCAN+U single point with Bader charges (72 atoms, 40 k-points, spin-polarised): 6.5 min on 16 vCPUs (AMD EPYC)."]}}